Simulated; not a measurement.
{"material": "amorphous Ta₀.₇Sc₀.₃O₂.₂ on GaN", "family": "amorphous insulators on GaN and silicon carbide", "design": {"channel": "GaN", "host": "Ta", "guest": "Sc", "share": 0.3, "nitrogen": 0}, "what": "one cell of amorphous Ta₀.₇Sc₀.₃O₂.₂", "formula": "Sc9Ta21O66", "method": "Quenched from the melt with the learned potential PET-MAD, which also gave the vibrations, and relaxed with its cell in r²SCAN (our DFT code). The gap with vibrations is from one snapshot, so its difference from the gap at rest is noisy. A gap is at Γ. It passes over one filled level for every 20 anions, and up to as many empty ones that are spread over fewer than ten atoms. The optical permittivity is from r²SCAN in VASP.", "check_against_measurements": {"summary": "Barriers for holes were compared with 18 photoemission values from three groups, mostly of simple oxides on GaN. A change of insulator within one group's values was 0.63 eV off, against 1.03 eV for predicting no change, but among the metal oxides alone it was hardly better than predicting no change. Barriers for electrons failed the same check (1.6 eV off, no better than no change), and oxynitrides, the interface's own dipole and the other properties are unchecked.", "properties": {"barrier for holes": {"bar": "missed, with an error in a change of 0.63 eV, where 0.5 was allowed and predicting no change gives 1.03", "least_change_taken_as_resolved": "0.65 eV"}}, "failed": {"barrier for electrons": "an error in a change of 1.63 eV, against a bar of 0.50 and 1.60 for predicting no change"}}, "known_limit": "Against 12 measured cases on GaN and SiC, ten of this method's conduction edges were within about 0.8 eV, as often high as low. MgO's was about 3 eV too low, and that of an oxide of Al and Ti 1.5 eV too high. So a change in the barrier for electrons between insulators was no better than predicting none.", "caveats": ["By our own rule, a cell is partly crystallised if its cations' strongest Bragg peak is over half a perfect crystal's. Glassy ones have 0.15 to 0.4 of it, and some lie between.", "The hybrid's gaps of these glasses can miss those of real films by about 2 eV either way. Silica's is 9.9 eV against a measured 8.9 (Afanas'ev and Stesmans, 2000), and MgO's barriers on GaN are 2.3 eV for holes and 0.1 for electrons, against a measured 1.2 and 2.8 (Supardan and colleagues, 2019)."], "quench_ps": 14.4, "partly_crystallised": false, "density_g_cm3": 6.346, "optical_permittivity_zz": 3.888, "gap_ev": {"r2scan": 4.201, "hse06": 5.29, "dielectric_dependent_pbe0": 6.129, "dielectric_dependent_pbe0_with_vibrations": 5.727}, "cations": {"Sc": {"anions_around": 6.0, "median_bond_angstrom": 2.106}, "Ta": {"anions_around": 5.857, "median_bond_angstrom": 1.971}}, "largest_force_left_ev_angstrom": 0.026, "structure_from_learned_potential": {"lattice_angstrom": [[11.31, 0.0, 0.0], [0.0, 11.31, 0.0], [0.0, 0.0, 11.31]], "sites_fractional": [["Ta", 0.0085, 0.3097, 0.6991], ["O", 0.0808, 0.8316, 0.9974], ["Ta", 0.1974, 0.2764, 0.4647], ["O", 0.486, 0.8353, 0.8498], ["O", 0.283, 0.3472, 0.3249], ["O", 0.0479, 0.0603, 0.0311], ["Ta", 0.7968, 0.4699, 0.5498], ["Sc", 0.1931, 0.6464, 0.0117], ["Ta", 0.9329, 0.1504, 0.9529], ["Ta", 0.4344, 0.4102, 0.3294], ["Ta", 0.4573, 0.7701, 0.9925], ["Ta", 0.8637, 0.0127, 0.6665], ["Ta", 0.9947, 0.5669, 0.2726], ["O", 0.219, 0.971, 0.2755], ["O", 0.119, 0.6397, 0.6108], ["O", 0.855, 0.6025, 0.6677], ["O", 0.7171, 0.4192, 0.1558], ["O", 0.6427, 0.7171, 0.2542], ["Sc", 0.5859, 0.5105, 0.0924], ["O", 0.1407, 0.5581, 0.3644], ["O", 0.647, 0.4625, 0.9151], ["O", 0.2018, 0.978, 0.8254], ["O", 0.5858, 0.056, 0.4576], ["O", 0.3872, 0.8404, 0.3168], ["O", 0.373, 0.6312, 0.9852], ["O", 0.9038, 0.5872, 0.4427], ["Ta", 0.2237, 0.8663, 0.4176], ["O", 0.9572, 0.4166, 0.232], ["O", 0.6764, 0.5613, 0.4604], ["Ta", 0.4273, 0.2131, 0.0779], ["O", 0.961, 0.3158, 0.023], ["O", 0.6117, 0.7957, 0.4537], ["O", 0.215, 0.9629, 0.5426], ["O", 0.1368, 0.2153, 0.6175], ["O", 0.4826, 0.3476, 0.1641], ["Ta", 0.4916, 0.1628, 0.5458], ["O", 0.3977, 0.5349, 0.4431], ["O", 0.4093, 0.4273, 0.8217], ["O", 0.8314, 0.0418, 0.4868], ["O", 0.8555, 0.8111, 0.8415], ["Ta", 0.1811, 0.9656, 0.9811], ["O", 0.8598, 0.5828, 0.9473], ["O", 0.8325, 0.8085, 0.4556], ["O", 0.5094, 0.3032, 0.4248], ["Sc", 0.5616, 0.3423, 0.8097], ["O", 0.6765, 0.9168, 0.9823], ["O", 0.6928, 0.4426, 0.6865], ["Sc", 0.2568, 0.0807, 0.68], ["O", 0.2875, 0.2152, 0.7977], ["O", 0.6628, 0.6809, 0.7927], ["Ta", 0.838, 0.3086, 0.1526], ["O", 0.1299, 0.4073, 0.7771], ["O", 0.2932, 0.2881, 0.0263], ["O", 0.8986, 0.4011, 0.7952], ["O", 0.4266, 0.055, 0.6506], ["O", 0.2239, 0.4202, 0.5495], ["O", 0.506, 0.8794, 0.1259], ["Ta", 0.6893, 0.839, 0.1255], ["O", 0.9725, 0.8972, 0.6429], ["O", 0.0642, 0.6432, 0.889], ["O", 0.6048, 0.6945, 0.0379], ["O", 0.0826, 0.7861, 0.4204], ["Ta", 0.224, 0.5819, 0.5024], ["O", 0.2977, 0.8425, 0.0555], ["Ta", 0.2698, 0.3594, 0.8702], ["Ta", 0.7025, 0.9403, 0.4351], ["O", 0.3104, 0.0608, 0.0519], ["O", 0.4881, 0.5557, 0.2432], ["Sc", 0.4767, 0.6928, 0.374], ["O", 0.957, 0.3892, 0.5581], ["O", 0.5245, 0.2232, 0.9509], ["Sc", 0.0149, 0.4684, 0.9189], ["O", 0.76, 0.3334, 0.4719], ["Sc", 0.6682, 0.855, 0.814], ["Sc", 0.9714, 0.7299, 0.567], ["O", 0.0665, 0.6312, 0.1393], ["O", 0.8477, 0.8008, 0.0911], ["Ta", 0.3672, 0.9603, 0.1932], ["O", 0.3248, 0.1732, 0.4914], ["O", 0.1834, 0.4742, 0.9819], ["O", 0.7133, 0.9399, 0.6574], ["O", 0.7125, 0.9391, 0.2686], ["O", 0.3149, 0.7299, 0.484], ["O", 0.7932, 0.1805, 0.0453], ["Ta", 0.937, 0.7413, 0.9578], ["O", 0.8482, 0.6409, 0.2416], ["O", 0.905, 0.1786, 0.6386], ["O", 0.8373, 0.2094, 0.2784], ["Ta", 0.7545, 0.6819, 0.3772], ["Ta", 0.7558, 0.5514, 0.8079], ["Sc", 0.8911, 0.2168, 0.4475], ["O", 0.8577, 0.054, 0.834], ["O", 0.5652, 0.246, 0.663], ["O", 0.4507, 0.1017, 0.2164], ["O", 0.0617, 0.229, 0.3912], ["O", 0.034, 0.2036, 0.8343]]}, "structure_after_r2scan": {"lattice_angstrom": [[10.778, -0.325, 0.333], [-0.325, 11.641, -0.621], [0.333, -0.621, 11.022]], "sites_fractional": [["Ta", 0.0098, 0.3411, 0.6763], ["O", 0.1159, 0.884, 0.9731], ["Ta", 0.1987, 0.2457, 0.4579], ["O", 0.5351, 0.8662, 0.8553], ["O", 0.2876, 0.3551, 0.3562], ["O", 0.0156, 0.0794, 0.0037], ["Ta", 0.7667, 0.453, 0.5295], ["Sc", 0.2574, 0.6509, 0.0398], ["Ta", 0.8986, 0.1642, 0.9475], ["Ta", 0.454, 0.4105, 0.3718], ["Ta", 0.5398, 0.763, 0.9711], ["Ta", 0.8602, 0.0773, 0.663], ["Ta", 0.0007, 0.6196, 0.276], ["O", 0.2168, 0.9379, 0.2358], ["O", 0.0995, 0.6386, 0.6082], ["O", 0.8219, 0.607, 0.6528], ["O", 0.7077, 0.4484, 0.1744], ["O", 0.6147, 0.6819, 0.2602], ["Sc", 0.5748, 0.5349, 0.1073], ["O", 0.0962, 0.5203, 0.3571], ["O", 0.656, 0.4597, 0.9198], ["O", 0.2157, 0.9704, 0.7811], ["O", 0.5502, 0.0235, 0.4786], ["O", 0.3793, 0.822, 0.2947], ["O", 0.4437, 0.6169, 0.0033], ["O", 0.8607, 0.5669, 0.4105], ["Ta", 0.1953, 0.8293, 0.3595], ["O", 0.9603, 0.5124, 0.136], ["O", 0.6285, 0.5294, 0.4434], ["Ta", 0.4493, 0.1979, 0.0965], ["O", 0.9598, 0.3281, 0.9939], ["O", 0.5801, 0.7752, 0.4722], ["O", 0.2076, 0.9229, 0.4988], ["O", 0.1325, 0.2092, 0.6194], ["O", 0.5036, 0.3042, 0.2305], ["Ta", 0.4867, 0.164, 0.5613], ["O", 0.3759, 0.5394, 0.4879], ["O", 0.4028, 0.3664, 0.8271], ["O", 0.8155, 0.0492, 0.4779], ["O", 0.9215, 0.8067, 0.7856], ["Ta", 0.1864, 0.0315, 0.9369], ["O", 0.8852, 0.6183, 0.9194], ["O", 0.8049, 0.7876, 0.4981], ["O", 0.4769, 0.314, 0.4998], ["Sc", 0.5774, 0.3206, 0.8162], ["O", 0.7254, 0.8633, 0.9912], ["O", 0.6812, 0.4346, 0.6864], ["Sc", 0.2017, 0.0517, 0.6341], ["O", 0.1918, 0.1871, 0.8851], ["O", 0.6556, 0.6874, 0.8251], ["Ta", 0.8479, 0.3647, 0.144], ["O", 0.1311, 0.3893, 0.8065], ["O", 0.3216, 0.2907, 0.0632], ["O", 0.9067, 0.436, 0.7891], ["O", 0.3719, 0.1276, 0.6785], ["O", 0.1607, 0.4014, 0.5628], ["O", 0.553, 0.8519, 0.1327], ["Ta", 0.7381, 0.7995, 0.1495], ["O", 0.9962, 0.9969, 0.6407], ["O", 0.115, 0.659, 0.929], ["O", 0.6738, 0.6675, 0.0471], ["O", 0.0323, 0.7568, 0.4037], ["Ta", 0.193, 0.5503, 0.4937], ["O", 0.3564, 0.8142, 0.0262], ["Ta", 0.2565, 0.3423, 0.9155], ["Ta", 0.6837, 0.9249, 0.4762], ["O", 0.3278, 0.0529, 0.0352], ["O", 0.4474, 0.5279, 0.2571], ["Sc", 0.4436, 0.6821, 0.374], ["O", 0.9333, 0.4167, 0.5507], ["O", 0.5534, 0.2207, 0.9644], ["Sc", 0.0219, 0.493, 0.9357], ["O", 0.7291, 0.3102, 0.4512], ["Sc", 0.7182, 0.8783, 0.8145], ["Sc", 0.945, 0.7308, 0.599], ["O", 0.1441, 0.6914, 0.198], ["O", 0.9113, 0.811, 0.087], ["Ta", 0.3843, 0.9266, 0.1653], ["O", 0.3143, 0.1353, 0.4578], ["O", 0.2027, 0.4797, 0.0121], ["O", 0.7185, 0.9533, 0.6515], ["O", 0.728, 0.8976, 0.3032], ["O", 0.2605, 0.6943, 0.4228], ["O", 0.7813, 0.2105, 0.0754], ["Ta", 0.9889, 0.7708, 0.9328], ["O", 0.8407, 0.6953, 0.2514], ["O", 0.8951, 0.222, 0.5901], ["O", 0.9058, 0.3165, 0.2768], ["Ta", 0.7222, 0.6688, 0.3911], ["Ta", 0.7548, 0.5573, 0.8143], ["Sc", 0.8774, 0.2071, 0.4097], ["O", 0.8034, 0.0498, 0.8422], ["O", 0.6114, 0.2029, 0.6707], ["O", 0.4759, 0.0696, 0.1948], ["O", 0.0646, 0.1856, 0.3776], ["O", 0.943, 0.2078, 0.7851]]}, "run_times": ["r²SCAN and HSE06 on the channel's crystal in our DFT code (4 atoms): 11 s on 16 vCPUs (Intel Xeon).", "melt, quench and vibrations of the glass with PET-MAD, 6 runs (96 atoms): 1,505 to 1,688 s each on 4 vCPUs (AMD EPYC).", "r²SCAN relaxation of the glass in our DFT code, 6 runs (96 atoms): 323 to 549 s each on 16 vCPUs (Intel Xeon).", "levels of the glass in our DFT code, once with HSE06 and twice with dielectric-dependent PBE0, 6 runs (96 atoms): 288 to 812 s each on 16 vCPUs (Intel Xeon).", "melt and quench of the insulator on the channel with PET-MAD, 10 runs (286 atoms): 1,160 to 1,697 s each on 16 vCPUs (AMD EPYC).", "r²SCAN relaxation of the stack in our DFT code, 10 runs (376 atoms): 507 to 1,589 s each on 16 vCPUs (Intel Xeon)."]}